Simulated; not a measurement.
{"formula": "Nd2GdAuO6", "space_group": "P-1", "property": "refractive index and optical absorption", "method": {"name": "r²SCAN by independent particles, moved to HSE06's gap, without excitons, local fields, phonons or spin–orbit coupling", "program": "our DFT code", "known_error": "We have no test on magnets or with 4f electrons held in the core, and in our tests on 54 other crystals with direct gaps over 1.2 eV, it missed the refractive index measured below the gap by 3% on average."}, "notes": ["Spin–orbit coupling, which is left out, may change the gap and this spectrum.", "Spin–orbit coupling, which is left out, may lower the onsets.", "The onsets share the error of HSE06's gap. In our one test on a compound with trivalent Cu, Ag or Au, the mixed-valent AgO, HSE06's gap was a few tenths of an eV narrower than the measured one, though it often overstates other metals' gaps between d levels.", "The remaining notes are on the crystal's structure and ground state.", "Nd is calculated as trivalent, with its 4f electrons held in the core, so their moment and levels are left out. Its PAW file is pslibrary's, regenerated with an added f projector that was set by agreement with VASP.", "The gap in r²SCAN is usually too narrow, but the 4f levels that are left out, above all Pr's and Tb's, can really lie inside a wide gap, and make the real one narrower still.", "r²SCAN can choose the wrong magnetic order, or give one to a crystal that really has none."], "values": {"refractive_index_at_long_wavelengths": 2.12, "electronic_permittivity": 4.5, "refractive_index_at_589_nm": 2.18, "refractive_index_at_589_nm_by_polarisation": {"at 37° from a": 2.02, "at 30° from c": 2.22, "at 21° from b": 2.29}, "birefringence_at_long_wavelengths": 0.237, "birefringence_at_589_nm": 0.279, "abbe_number": 25, "onset_of_direct_absorption_at_1_per_μm_eV": 3.69, "onset_above_band_gap_eV": 0.25, "onset_of_direct_absorption_at_10_per_μm_eV": 4.13, "direct_absorption_at_589_nm_per_μm": 0, "efficiency_of_an_ideal_solar_cell_0.5_μm_thick_by_direct_absorption_percent": 0.7}, "structure": {"cell": {"a": 3.722, "b": 5.65, "c": 7.221, "alpha": 89.89, "beta": 77.57, "gamma": 89.02}, "sites": [["Nd", "2i", 0.3932, 0.5303, 0.2659], ["Gd", "1a", 0, 0, 0], ["Au", "1b", 0, 0, 0.5], ["O", "2i", 0.1224, 0.1942, 0.7089], ["O", "2i", 0.1579, 0.696, 0.6086], ["O", "2i", 0.4812, 0.2511, 0.024]], "relaxed_in": "r²SCAN", "starting_structure": "a calculated one from the Open Quantum Materials Database"}, "ground_state": {"method": "r²SCAN", "program": "our DFT code", "energy_above_hull_meV_per_atom": 1, "magnetic_order_without_the_4f_moments_of_Nd": "antiferromagnetic"}, "notes_on_the_results": {"notes": ["Every transition is moved up by 1.22 eV, which makes the least direct gap 3.51 eV, as in HSE06. The band gap in HSE06 is 3.44 eV, and without phonons nothing is absorbed between the two.", "The transition across r²SCAN's least direct gap is forbidden or nearly so: its Kane energy 2|p|²/m is under 0.01 eV. The first transition at that point whose mean Kane energy is 1 eV or more lies 1.84 eV higher.", "Some polarisation reaches 1 per μm at 3.58 eV, and at 4.02 eV all of them do, a spread of 0.44 eV. The first polarisation lies at 19° from c and the last at 37° from a, 76° apart.", "Up to 11 eV, the mean ε₂, smoothed by 0.1 eV, has peaks of 2.2 at 5.2 eV and 5.6 at 7.1 eV.", "In a magnet one shift for all transitions is crude, and those within an ion's own shell, which colour many such crystals, are missing. If p, d or f levels of Au form a band edge, spin–orbit coupling mixes them, which can brighten a weak or forbidden transition, though not one that parity forbids, and can shrink the spread between polarisations. The 4f electrons of Nd are held in the core, so every transition from or to them is missing, and the real crystal can absorb light below these onsets. r²SCAN misplaces the f levels of Gd, so the transitions from or to them are unreliable.", "In hindsight, the test on AgO probably shows no error of HSE06's."]}, "run_times": {"this_property": ["Our DFT code, HSE06 single point with band energies (20 atoms, 3×3×3 k-mesh, bands at 7 k-points, spin-polarised): 11 min on 16 vCPUs (Intel Xeon).", "Our DFT code, r²SCAN single point with independent-particle optics (20 atoms, 128 k-points, 64-point k-mesh for the optics, 202 bands, k·p interpolation between the k-points, spin-polarised): 2.4 min on 16 vCPUs (Intel Xeon).", "Our DFT code, r²SCAN single point with independent-particle optics (20 atoms, 128 k-points, 1 k-point for the optics, 74 empty bands, spin-polarised): 1.8 min on 16 vCPUs (Intel Xeon).", "Together these used 4.0 vCPU-hours."]}}